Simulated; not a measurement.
{"formula": "Cs4Sb2S5", "space_group": "Cm", "property": "refractive index and optical absorption", "method": {"name": "r²SCAN+rVV10 by independent particles, moved to HSE06's gap, without excitons, local fields, phonons or spin–orbit coupling", "program": "dft", "known_error": "In our tests on 54 crystals with direct gaps over 1.2 eV, it missed the refractive index measured below the gap by 3% on average, while Abbe numbers were about a quarter too high, and absorption near the edge was often only half the measured."}, "notes": ["Local fields, which are strong in a molecule or a molecular ion, would lower the index most along its bonds, and can halve the birefringence. If p, d or f levels of Sb form a band edge, spin–orbit coupling mixes them, which can brighten a weak or forbidden transition, though not one that parity forbids, and can shrink the spread between polarisations.", "The onsets share the error of HSE06's gap. In our tests on 150 semiconductors to which it gave 1 to 4 eV, HSE06 missed the measured gap by 0.3 eV on average, and was up to about 1 eV too narrow in ionic ones.", "Coordinates of k are in the reciprocal axes of the conventional cell.", "The remaining notes are on the crystal's structure and ground state.", "The gap in r²SCAN+rVV10 is typically 20 to 30% too narrow, by our tests."], "values": {"refractive_index_at_long_wavelengths": 2.01, "electronic_permittivity": 4.05, "refractive_index_at_589_nm": 2.12, "refractive_index_at_589_nm_by_polarisation": {"at 7° from a": 2.02, "nearly perpendicular to the ab plane": 2.15, "along b": 2.17}, "birefringence_at_long_wavelengths": 0.122, "birefringence_at_589_nm": 0.153, "abbe_number": 12, "onset_of_direct_absorption_at_1_per_μm_eV": 3.18, "onset_above_band_gap_eV": 0.08, "onset_of_direct_absorption_at_10_per_μm_eV": 3.62, "direct_absorption_at_589_nm_per_μm": 0, "efficiency_of_an_ideal_solar_cell_0.5_μm_thick_by_direct_absorption_percent": 2.8}, "structure": {"cell": {"a": 11.199, "b": 8.136, "c": 9.634, "beta": 105.75}, "sites": [["Cs", "2a", 0, 0, 0], ["Cs", "2a", 0.1065, 0, 0.5686], ["Cs", "2a", 0.3566, 0, 0.3432], ["Cs", "2a", 0.6805, 0, 0.6275], ["Sb", "2a", 0.4412, 0, 0.8678], ["Sb", "2a", 0.7182, 0, 0.2428], ["S", "2a", 0.6731, 0, 0.9754], ["S", "4b", 0.0996, 0.2714, 0.2863], ["S", "4b", 0.4228, 0.2217, 0.7001]], "relaxed_in": "r²SCAN+rVV10", "starting_structure": "a calculated one from the Alexandria database"}, "ground_state": {"method": "r²SCAN+rVV10", "program": "dft", "energy_above_hull_meV_per_atom": 23, "magnetic_order": "none"}, "notes_on_the_results": {"notes": ["Every transition is moved up by 0.56 eV, which makes the least direct gap 3.18 eV, as in HSE06. The band gap in HSE06 is 3.10 eV, and without phonons nothing is absorbed between the two.", "The transition across r²SCAN+rVV10's least direct gap, at the zone-boundary point k = (1, 0, −0.5), is weak: its Kane energy 2|p|²/m is 0.46 eV, as a mean over polarisations. The first transition at that point whose mean Kane energy is 1 eV or more lies 0.85 eV higher.", "Some polarisation reaches 1 per μm at 3.18 eV, and at 3.45 eV all of them do, a spread of 0.27 eV. The first polarisation lies at 20° from c and the last at 11° from a, 43° apart.", "Up to 10 eV, the mean ε₂, smoothed by 0.1 eV, has peaks of 3.5 at 4.7 eV, 3.2 at 5.7 eV and 6.8 at 6.9 eV.", "Sunlight (AM1.5G) offers 1.3 mA/cm² above the band gap of 3.10 eV, of which a film 500 nm thick on a mirror, with no reflection at its front, absorbs 1.1 by direct transitions. With only the radiative loss of a perfect absorber with that gap, a film's efficiency would be 2.8%."]}, "run_times": {"this_property": ["HSE06 single point with band energies (11 atoms, 30 k-points, bands at 5 k-points): 17 s on 16 vCPUs (AMD EPYC).", "r²SCAN+rVV10 single point with independent-particle optics (11 atoms, 48 k-points, 119 bands, k·p interpolation between the k-points): 2.7 min on 4 vCPUs (Intel Xeon).", "r²SCAN+rVV10 single point with independent-particle optics (11 atoms, 48 k-points, 1 k-point for the optics, 29 empty bands): 76 s on 4 vCPUs (Intel Xeon).", "Together these used 20 vCPU-minutes."]}}